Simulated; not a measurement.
{"formula": "Fe13Ga9", "space_group": "C2/m", "property": "magnetic ground state among collinear orders", "method": {"name": "r²SCAN", "program": "dft", "known_error": "On metals of V to Ni other than oxides and halides in our tests, it told rightly whether a magnet has a net moment or is an antiferromagnet in 82 of 96, made strong magnets' net moments 14% too large on average, and gave moments to 13 of 22 that have no magnetic order. Its competing phases and elements may have used any of our builds. Put on one zero, their energies agreed within 0.13 meV per atom in nine of ten, but about one magnetic run in fifty ended in another state."}, "notes": ["The moments are spins alone, and a site's is that within a sphere whose radius is about 0.4 of its atom's shortest bond.", "A label such as Fe1 counts that element's sites, in the structure's order.", "Moments that are too large can reverse the polarisation's sign, as they do in iron.", "r²SCAN puts the magnetic metals Cr, Fe and Co too low in energy beside many of their compounds, so one that has been made can seem unstable, most of all where that element is among its competing phases.", "In our tests r²SCAN made most magnetic metals' net moments too large, a few by over half. A weak moment can be several times too large, and even a large one may not be real."], "caution": "Some of these results are doubtful; see the notes after them.", "structure": {"cell": {"a": 9.971, "b": 8.131, "c": 8.605, "beta": 124.73}, "sites": [["Fe", "2a", 0, 0, 0], ["Fe", "4f", 0.25, 0.25, 0.5], ["Fe", "4h", 0, 0.2691, 0.5], ["Fe", "4i", 0.2584, 0, 0.0107], ["Fe", "4i", 0.4722, 0, 0.6741], ["Fe", "8j", 0.2086, 0.253, 0.1547], ["Ga", "2b", 0, 0.5, 0], ["Ga", "4i", 0.1699, 0, 0.6158], ["Ga", "4i", 0.271, 0, 0.3331], ["Ga", "8j", 0.0253, 0.2042, 0.8011]], "relaxed_in": "r²SCAN", "starting_structure": "a guess, made by putting other elements into another crystal's structure, and relaxing or resizing it with learned potentials"}, "values": {"magnetic_order": "ferromagnetic", "kind_of_order_is_decided_in_this_method": true, "net_moment_μB_per_formula_unit": 32.62, "magnetisation_T": 1.33, "site_moments_μB": {"Fe1": 2.52, "Fe2": 2.61, "Fe3": 2.57, "Fe4": 2.65, "Fe5": 2.76, "Fe6": 2.72, "Ga1": -0.07, "Ga2": -0.1, "Ga3": -0.08, "Ga4": -0.09}, "spin_polarisation_at_fermi_level_percent": -21, "list_of_orders": [{"order": "parallel spins", "energy_meV_per_magnetic_atom": 0}, {"order": "spins opposed in none of the Fe2–Fe3 pairs at 2.50 Å, none of the Fe4–Fe5 pairs at 2.50 Å, none of the Fe3–Fe5 pairs at 2.51 Å and all of the Fe1–Fe4 pairs at 2.53 Å", "energy_meV_per_magnetic_atom": 58}, {"order": "spins opposed in none of the Fe2–Fe3 pairs at 2.50 Å, all of the Fe4–Fe5 pairs at 2.50 Å, none of the Fe3–Fe5 pairs at 2.51 Å and none of the Fe1–Fe4 pairs at 2.53 Å", "energy_meV_per_magnetic_atom": 102}, {"order": "spins opposed in all of the Fe2–Fe3 pairs at 2.50 Å, none of the Fe4–Fe5 pairs at 2.50 Å, none of the Fe3–Fe5 pairs at 2.51 Å and none of the Fe1–Fe4 pairs at 2.53 Å", "energy_meV_per_magnetic_atom": 119}]}, "ground_state": {"method": "r²SCAN", "program": "dft", "energy_above_hull_meV_per_atom": 25}, "notes_on_the_results": {"notes": ["By their coarse meshes of k-points, the list's energies can be several meV off.", "The polarisation is averaged over about 0.1 eV, and is negative since it favours the minority spin.", "This is the lowest state found from 32 collinear starts. The list's distances and energies, per Fe, are from rougher runs with fewer k-points, on the structure relaxed from parallel spins. With the two compared states relaxed and with the full k-points, the best other state lies 34 meV per Fe higher. The list leaves out further states, from +120 up.", "The best other state, which lay at +58 meV per Fe in the rougher runs, has relaxed into a structure that differs from the ground state's by a strain of up to 2.5% and shifts of up to 0.17 Å. A start with parallel spins that is relaxed from there reaches no clearly lower form."]}}